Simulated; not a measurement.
{"formula": "TaWMo", "space_group": "Fmm2", "property": "electric field gradients and quadrupole couplings", "method": {"name": "r²SCAN", "program": "dft", "known_error": "In our tests on 74 crystals, 83 quadrupole couplings of various elements lay typically 10% from the measured ones, and within 25% four times in five, though small ones can be far off."}, "notes": ["The gradients are for atoms at rest. Vzz is the tensor's principal value of largest size. A coupling is the size of eQVzz/h, for the isotope's tabulated quadrupole moment Q (Stone, IAEA, INDC(NDS)-0833, 2021).", "Spin–orbit coupling is left out, which can move the gradients at and beside Ta and W. In our tests it moved some heavy elements' by next to nothing, and Bi's in Bi₂Se₃ by over half.", "We haven't compared a gradient at W with measurement, so the known error doesn't cover it."], "caution": "Some of these results are doubtful; see the notes after them.", "structure": {"cell": {"a": 3.195, "b": 4.571, "c": 13.476}, "sites": [["Ta", "4a", 0, 0, 0], ["W", "4a", 0, 0, 0.3303], ["Mo", "4a", 0, 0, 0.6688]], "relaxed_in": "r²SCAN", "starting_structure": "a calculated one from the Materials Project"}, "values": {"sites": {"Ta": {"Vzz_1e21_V_per_m2": 7.07, "asymmetry": 0.44, "isotope": "181Ta", "quadrupole_coupling_size_MHz": 542, "highest_NQR_line_MHz": 114}, "W": {"Vzz_1e21_V_per_m2": -4.12, "asymmetry": 0.09}, "Mo": {"Vzz_1e21_V_per_m2": -1.62, "asymmetry": 0.88, "Vzz_axis": "along c", "isotope": "95Mo", "quadrupole_coupling_size_MHz": 0.859, "highest_NQR_line_MHz": 0.232}}}, "ground_state": {"method": "r²SCAN", "program": "dft", "energy_above_hull_meV_per_atom": 83, "magnetic_order": "none"}, "notes_on_the_results": {"notes": ["By Löwdin's projections, Mo's d orbitals hold 5.28 electrons, and dxy + dx²−y² − (dxz + dyz)/2 − dz² is −0.09, with z along the axis of Vzz. These counts move charge from anions to cations, so they compare only between sites with like neighbours, and to about 0.03 electron. A positive imbalance makes Vzz more positive, but uneven p orbitals, which aren't counted, often outweigh it.", "At Ta and W, a coarser mesh of k-points may change the gradient by up to a quarter, or by 0.04 × 10²¹ V/m² where it is small.", "Where the asymmetry is near 1, Vzz's sign and axis say little.", "The remaining notes are on the crystal's structure and ground state.", "Another structure of this formula, one from Alexandria in space group I4mm, lies 76 meV per atom below the crystal."]}, "run_times": {"this_property": ["r²SCAN single point with electric field gradients (3 atoms, 20,736 k-points): 53 s on 16 vCPUs (Intel Xeon).", "r²SCAN single point with electric field gradients (3 atoms, 7,776 k-points): 1.8 min on 4 vCPUs (Intel Xeon).", "r²SCAN single point (3 atoms, 4,608 k-points): 58 s on 4 vCPUs (Intel Xeon).", "Together these used 25 vCPU-minutes."]}}